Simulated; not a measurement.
{"formula": "Pr21Fe8C12Bi7", "space_group": "Fm-3m", "property": "orbital make-up of the electronic states", "method": {"name": "r²SCAN, with Löwdin's projections of the states", "program": "our DFT code", "known_error": "In our tests on 61 crystals, our DFT code and VASP agreed within 0.05 eV on a centre and 1 point on a share nine times in ten, but another choice of orbitals often changes a share by 10 to 60% of itself, and typically moves a centre by 0.1 eV, or by 0.3 for an early metal's d and 0.7 for a metal's p."}, "notes": ["Our DFT code projects the states on free atoms' orbitals, made orthogonal by Löwdin's method, and our own script averages over energy, so counts and shares are approximate.", "A shell's centre is the mean energy of the middle 80% of its filled states, over all its element's atoms, and its marks are the means around their 10% and 90% points. Its count includes its share of the bonds, so a formally empty shell has one too.", "Energies are from the Fermi level, and states are counted down to −12 eV, or −17 for Pr 5d, C 2p, Bi 6s and Bi 6p. A shell may have gaps between its marks, so its centre is a mean and needn't be a level. Weight in a distant band can pull a mark far out, and the centre too.", "Densities of states are of both spins, and are converged to about 5%, except beside narrow peaks and in dips. Those at the Fermi level are averaged over about 0.1 eV, so beside a steep edge they take in its tail.", "The rest of the states lies in shells that aren't named, such as most elements' outer s, or in no orbital, as between the atoms. Most metals' empty p shells aren't projected on, so their neighbours' counts and shares take in part of that weight.", "The d shell of Pr is wide enough to take in part of the neighbours' states, so its weight in the filled states and at the Fermi level can be too high.", "These states are calculated without spin–orbit coupling, which would split Bi 6p.", "The remaining notes are on the crystal's structure and ground state.", "Pr is calculated as trivalent, with its 4f electrons held in the core, so their moment and levels are left out. Its PAW file is pslibrary's, regenerated with an added f projector that was set by agreement with VASP.", "r²SCAN can give a metal moments that are too large, or that the real one lacks, and can choose the wrong order."], "caution": "The crystal's structure or ground state is in some doubt; see the notes after the results.", "structure": {"cell": {"a": 16.413}, "sites": [["Pr", "4a", 0, 0, 0], ["Pr", "32f", 0.138, 0.138, 0.138], ["Pr", "48i", 0.5, 0.171, 0.171], ["Fe", "32f", 0.3063, 0.3063, 0.3063], ["C", "48g", 0.1077, 0.25, 0.25], ["Bi", "4b", 0.5, 0.5, 0.5], ["Bi", "24e", 0.2085, 0, 0]], "relaxed_in": "r²SCAN", "starting_structure": "a measured one from the Crystallography Open Database"}, "values": {"filled_shells": {"Pr 5d": {"electrons_per_atom": 2.1, "centre_eV": -2.17, "lower_mark_eV": null, "upper_mark_eV": -0.4}, "Fe 3d": {"electrons_per_atom": 6.6, "centre_eV": -2.74, "lower_mark_eV": -4.9, "upper_mark_eV": -0.7}, "C 2p": {"electrons_per_atom": 3.2, "centre_eV": -3.1, "lower_mark_eV": -4.6, "upper_mark_eV": -1.3}, "Bi 6s": {"electrons_per_atom": 1.6, "centre_eV": -10.88, "lower_mark_eV": -11.1, "upper_mark_eV": -10.3}, "Bi 6p": {"electrons_per_atom": 3.8, "centre_eV": -2.36, "lower_mark_eV": -3.4, "upper_mark_eV": -1.5}}, "states_at_the_fermi_level_per_eV_per_atom": 0.42, "mean_states_per_eV_per_atom_in_ranges_from_the_fermi_level": {"−1.5 to 0 eV": 0.59, "−0.3 to 0 eV": 0.4, "0 to 0.3 eV": 0.44, "0 to 1.5 eV": 0.62}, "shares_at_the_fermi_level_percent": {"Pr 5d": 61, "Fe 3d": 19, "C 2p": 6, "Bi 6p": 3, "the rest": 11}, "states_at_the_fermi_level_per_eV_per_atom_of_its_element": {"Pr 5d": 0.59, "Fe 3d": 0.49, "C 2p": 0.094, "Bi 6s": 0.003, "Bi 6p": 0.081}}, "ground_state": {"method": "r²SCAN", "program": "our DFT code", "energy_above_hull_meV_per_atom": 0, "magnetic_order_without_4f_moments": "antiferromagnetic"}, "notes_on_the_results": {"notes": ["Part of Pr 5d lies far down, among the s bands, which pull its lower mark down to −7.3 eV, so that isn't given as a value.", "Within 1.5 eV of the Fermi level the density of states, per eV and atom and averaged over about 0.1 eV, is highest (0.99) at +1.45 eV. Within 1.5 eV of the Fermi level it is lowest (0.38) at −0.20 eV.", "The remaining notes are on the crystal's structure and ground state.", "In its magnetic order, a distortion strains the crystal by up to 0.2% and shifts atoms by up to 0.01 Å, which is averaged out in the structure that is given."]}, "run_times": {"this_property": ["Our DFT code, r²SCAN single point with density of states (48 atoms, 5×5×5 k-mesh, 8×8×8 k-mesh for the density of states, spin-polarised): 31 min on 16 vCPUs (AMD EPYC)."]}}